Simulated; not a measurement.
{"formula": "La2AgSn", "space_group": "P4/mmm", "property": "magnetic ground state among collinear orders", "method": {"name": "r²SCAN", "program": "dft", "known_error": "On metals with no moment on V to Ni or in an f shell in our tests, it told rightly whether a magnet has a net moment or is an antiferromagnet in 4 of 7, gave moments to 7 of 18 that have no magnetic order, and made weak magnets' moments several times too large. Its competing phases and elements may have used any of our builds. Put on one zero, their energies agreed within 0.13 meV per atom in nine of ten, but about one magnetic run in fifty ended in another state."}, "notes": ["The moments are spins alone, and a site's is that within a sphere whose radius is about 0.4 of its atom's shortest bond.", "The values with spin–orbit coupling rest on a further run, with no atom moved and the spins started along c. All the others leave it out.", "The polarisation is averaged over about 0.1 eV."], "caution": "Some of these results are doubtful; see the notes after them.", "structure": {"cell": {"a": 5.369, "c": 4.114}, "sites": [["La", "2e", 0, 0.5, 0.5], ["Ag", "1a", 0, 0, 0], ["Sn", "1c", 0.5, 0.5, 0]], "relaxed_in": "r²SCAN", "starting_structure": "a calculated one from the Open Quantum Materials Database"}, "values": {"magnetic_order": "ferromagnetic", "kind_of_order_is_decided_in_this_method": false, "net_moment_μB_per_formula_unit": 0.46, "magnetisation_T": 0.045, "site_moments_μB": {"La": 0.12}, "spin_polarisation_at_fermi_level_percent": 20, "with_spin_orbit": {"net_spin_moment_μB_per_formula_unit": 0.47}, "without_it_on_the_same_k_points": {"net_spin_moment_μB_per_formula_unit": 0.47}, "list_of_orders": [{"order": "parallel spins", "energy_meV_per_magnetic_atom": 0}, {"order": "no moments", "energy_meV_per_magnetic_atom": 9.7}]}, "ground_state": {"method": "r²SCAN", "program": "dft", "energy_above_hull_meV_per_atom": 91}, "notes_on_the_results": {"notes": ["By their coarse meshes of k-points, the list's energies can be several meV off.", "Another structure of this formula, one from the Materials Project in space group Fm-3m, lies 35 meV per atom below the crystal.", "The magnetic order is undecided, since a rougher run with opposed spins, which are slight within the atomic spheres, ended near or below parallel spins and wasn't followed up. The values are for the lowest of the other states. DFT often gives a metal weak moments that the real one lacks, so this one's may not be real.", "No state is clearly lower than this one, of those found from seven collinear starts. The list's distances and energies, per La, are from rougher runs with fewer k-points, on the structure relaxed from parallel spins. With the two compared states relaxed and with the full k-points, the best other state lies 7.2 meV per La higher. One rougher run, whose opposed spins are slight within the atomic spheres, ended 2.6 meV per La above parallel spins, and isn't counted among the other states. So parallel spins may lead by less or not at all."]}}